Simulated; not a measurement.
{"formula": "CaNi2Al3", "space_group": "P6/mmm", "property": "optical response and colour of a metal", "method": {"name": "r²SCAN", "program": "dft", "known_error": "In our tests on 21 metals, its reflectance near 633 nm missed the measured one by 4 percentage points in the median, but by 19 to 28 in copper, TiN and AuAl₂, and in an earlier test by 38 in VN."}, "notes": ["The spectrum is that of independent particles, without local fields or spin–orbit coupling. The free electrons' damping isn't calculated, but taken as 0.1 eV. The transitions between bands are smeared by 0.1 eV, and their lifetimes, which would smooth peaks and dips, are left out.", "A reflectance is a flat surface's at normal incidence, and the colour is that of its mirror reflection in daylight. They and ε are means over polarisations. The film is free-standing and has that mean ε, and the sunlight is AM1.5G. The sphere is far smaller than the wavelength, and a value for a range is a mean over photon energy. The dip is the lowest clear local minimum from 390 to 750 nm, and its place is only rough.", "The lowest plasmon is taken as the first energy at which ε₁ rises through zero with an ε₂ under 2, or under 5 if that zero is sharp. The strongest peak of energy loss can lie far higher. Over 8 eV ε₁ often grazes zero, so the plasmon can be many eV wide, and another zero could have counted. Its energy hasn't been tested against measurement."], "caution": "The crystal's structure or ground state is in some doubt; see the notes after the results.", "values": {"unscreened_plasma_energy_of_free_electrons_eV": 5.03, "least_unscreened_plasma_energy_over_polarisations_eV": 4.65, "polarisation_of_plasmon_and_onset": "along c", "lowest_plasmon_eV": 15.11, "interband_onset_eV": null, "reflectance_percent": {"450 nm": 49, "550 nm": 44, "633 nm": 47, "650 nm": 47}, "permittivity_at_633_nm": {"ε1": -1.6, "ε2": 13}, "dip_in_reflectance": {"wavelength_nm": 520, "reflectance_percent": 43}, "interband_ε2": {"0.5 eV": 82, "0.75 eV": 44, "1 eV": 19, "1.25 eV": 10, "1.5 eV": 8.4, "2 eV": 13, "3 eV": 14, "5 eV": 7.4}, "plasmonic_quality_−ε1/ε2_at_633_nm": 0.12, "colour_CIELAB": {"L*": 73, "a*": 5, "b*": -4, "C*": 6}, "sunlight_absorbed_by_an_opaque_piece_percent": 39, "daylight_through_a_10_nm_film_percent": 35, "width_of_hyperbolic_range_eV": 0.0, "absorption_of_a_small_sphere_in_water_um2_per_um3": {"400 to 700 nm": 17, "700 to 1350 nm": 9.0}, "mean_interband_ε2_from_800_to_2500_nm": 28}, "structure": {"cell": {"a": 5.351, "c": 3.9}, "sites": [["Ca", "1a", 0, 0, 0], ["Ni", "2c", "1/3", "2/3", 0], ["Al", "3g", 0.5, 0, 0.5]], "relaxed_in": "r²SCAN", "starting_structure": "a calculated one from the Alexandria database"}, "ground_state": {"method": "r²SCAN", "program": "dft", "energy_above_hull_meV_per_atom": 80, "magnetic_order": "none"}, "notes_on_the_results": {"notes": ["The free electrons' plasma energy is 5.03 eV (4.7 across c and 5.7 along c). The plasmon is given for light polarised along c, where the crystal conducts best. That polarisation's ε₁ first rises through zero at 4.13 eV, but with an ε₂ of 6.8 that is too damped to count as a plasmon. The lowest zero that is sharp, or has little loss, is the plasmon at 15.11 eV.", "Up to 8 eV, the mean ε₂ of the transitions between bands has local peaks of 15 at 2.8 eV and 9.3 at 4.6 eV. For light polarised along c, the ε₂ of the transitions between bands is already over 1 at 0.3 eV, the lowest energy that is looked at, so no onset is given. A clear window, in which it stays under 1 just above the plasmon, is looked for only where the plasmon lies under 5 eV.", "At 633 nm, by axis, ε is −0.03 + 9.6i across c and −4.7 + 21i along c. Depending on the polarisation, it reflects 42% across c and 59% along c, a contrast of 18 points by the unrounded values.", "Between 0.5 and 5 eV, a small sphere of it in water absorbs with its most prominent peak at 3.72 eV, where its cross-section for each volume is 56 μm² per μm³ and ε is −2.8 + 4.6i for the polarisation that absorbs most. By 5 eV that cross-section has risen further, to 72. The sphere's plasmon needs ε₁ near −3.5 and a small ε₂.", "From 1.97 eV to 3.04 eV, ε₁ is negative for one polarisation and positive for another, and that is the widest of several such stretches. But to count as hyperbolic it has to be larger in size than ε₂ in both, and no such range is 0.05 eV wide. Within that stretch it comes nearest at 2.35 eV, where ε is 3.8 + 8.9i across c and −6.4 + 15i along c.", "The remaining notes are on the crystal's structure and ground state.", "Another structure of this formula, one built by analogy with a form of CaNi₂Ga₃, in space group Cmcm, lies 62 meV per atom below the crystal."]}, "run_times": {"this_property": ["r²SCAN single point with independent-particle optics (6 atoms, 704 k-points, 74 bands, k·p interpolation between the k-points): 42 s on 4 vCPUs (Intel Xeon)."]}}